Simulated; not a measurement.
{"formula": "Yb2Pb", "space_group": "P6_3/mmc", "property": "surface energy and work function", "of": {"face": "(1 1 -2 0)", "termination": "Yb2Pb, with Yb2Pb at 2.69 Å beneath it as cut"}, "method": {"name": "r²SCAN on a slab", "program": "dft", "known_error": "In our r²SCAN tests, work functions were 0.2 eV too low on average and up to 0.7 (37 faces of 16 crystals), and five elements' mean surface energies within 21% of measurement; compounds' are untested."}, "notes": ["The surface stress is rough: in our test on one face of a metal, it went from 0.8 to 1.9 N/m with the mesh and the thickness.", "The cut breaks 18.5 Yb–Pb (3.11 to 3.56 Å) and 12.3 Yb–Yb (3.56 Å) bonds per nm², for the two new faces together.", "The slab is bare and stoichiometric. A learned potential (PET-OMat) chose its cut and starting positions, from which r²SCAN relaxed it. A reconstruction may have been missed, and no other thickness was tried.", "The values leave out spin–orbit coupling.", "The remaining notes are on the crystal's structure and ground state.", "r²SCAN binds trivalent Yb too weakly, by about 0.6 eV for each Yb atom beyond its usual error, and divalent YbCl₂ by 0.4, in our tests against measurement. It also puts Yb's filled 4f levels too high, which narrows the gap of a compound of divalent Yb or closes it."], "caution": "The crystal's structure or ground state is in some doubt; see the notes after the results.", "structure": {"cell": {"a": 5.387, "c": 6.945}, "sites": [["Yb", "2a", 0, 0, 0], ["Yb", "2c", "1/3", "2/3", 0.25], ["Pb", "2d", "1/3", "2/3", 0.75]], "relaxed_in": "r²SCAN", "starting_structure": "a calculated one from the Materials Project", "slab": {"atoms": 30, "thickness_A": 13.5, "surface_cell": {"a": 6.95, "b": 9.33, "gamma": 90.0}}}, "values": {"surface_energy_J_per_m2": 0.8, "work_function_eV": 3.22, "tensile_surface_stress_averaged_over_directions_N_per_m": 1.0, "outer_atoms_move_out_from_slab_middle_A": {"Yb": {"least": -0.17, "greatest": 0.28}, "Pb": 0.04}}, "ground_state": {"method": "r²SCAN", "program": "dft", "energy_above_hull_meV_per_atom": 0, "magnetic_order": "none"}, "notes_on_the_results": {"notes": ["The remaining notes are on the crystal's structure and ground state.", "The crystal's relaxation began in space group Pnma with 12 atoms in the primitive cell, and ended within 0.03 Å of the higher symmetry of space group P6_3/mmc.", "Spin–orbit coupling takes the ground state's density of states at the Fermi level from 0.58 to 7.12 per eV per atom. So large a change may come from a sharp peak, and is then unreliable."]}, "run_times": {"this_property": ["The learned potential PET-OMat, first guess at the structure, which DFT may not use (6 atoms): 9 s on 4 vCPUs (AMD EPYC).", "The learned potential PET-OMat, screening and relaxations of candidate slabs, 3 runs (at most 112 atoms): from 26 s (1 face) to 3.1 min (13 faces) on 16 vCPUs (AMD EPYC), summing to 4.1 min.", "r²SCAN relaxation in a fixed cell, 5 runs (cell with vacuum, 5 steps): from 19 s (12 atoms, 49 k-points) to 4.3 min (36 atoms, 24 k-points) on 16 vCPUs, summing to 7.4 min.", "r²SCAN single point, 6 runs: from 21 s (12 atoms, 660 k-points) to 62 s (36 atoms, 48 k-points, cell with vacuum) on 16 vCPUs, summing to 3.7 min.", "r²SCAN single point, 4 runs: from 23 s (6 atoms, 1,210 k-points) to 89 s (6 atoms, 1,232 k-points) on 4 vCPUs (Intel Xeon), summing to 4.0 min.", "Together these used 4.3 vCPU-hours.", "These runs were for 5 cuts of its faces together."]}}